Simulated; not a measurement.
{"formula": "RhIr(BO3)2", "space_group": "R-3", "property": "spin–orbit splittings at the band edges", "method": {"name": "r²SCAN with spin–orbit coupling", "program": "dft", "known_error": "In our tests on 11 semiconductors with no atom heavier than tellurium, r²SCAN's split-off energies were typically 5% under the measured ones (in Carrier and Wei, arXiv:cond-mat/0403409), while its gaps are usually too narrow, and its spin splittings have had only one test against measurement (Sakano et al., arXiv:1205.3005)."}, "notes": ["The bands, and so the gap, were made self-consistent with spin–orbit coupling, with no atom moved.", "The crystal has an inversion, which with time reversal keeps every level twofold, so no band's spins are split.", "Coordinates of k are in the reciprocal axes of the conventional cell.", "The remaining notes are on the crystal's structure and ground state.", "In our tests on compounds of Rh, Ir, Pd, Pt or Au with oxygen or a halogen, the gap in r²SCAN was typically 30 to 50% narrower than HSE06's, which may itself be too wide."], "structure": {"cell": {"a": 4.669, "c": 14.492}, "sites": [["Rh", "3a", 0, 0, 0], ["Ir", "3b", 0, 0, 0.5], ["B", "6c", 0, 0, 0.2503], ["O", "18f", 0.0006, 0.2943, 0.25]], "relaxed_in": "r²SCAN", "starting_structure": "a calculated one from the Open Quantum Materials Database"}, "values": {"r²SCAN_gap_without_the_coupling_eV": 1.65, "r²SCAN_gap_with_the_coupling_eV": 1.58, "valence_top_at": "near k = (0.05, 0.34, 1.18)", "conduction_bottom_at": "zone-boundary point k = (0, 0.5, 1)", "valence_spin_splitting_meV": 0, "valence_spin_splitting_coefficient_α_eV_Å": 0, "conduction_spin_splitting_meV": 0, "conduction_spin_splitting_coefficient_α_eV_Å": 0}, "ground_state": {"method": "r²SCAN", "program": "dft", "energy_above_hull_meV_per_atom": 46, "magnetic_order": "none"}, "notes_on_the_results": {"notes": ["Without the coupling, neither edge is a threefold level that lies clear of the other bands, so no split-off energy is given."]}, "run_times": {"this_property": ["r²SCAN+SOC single point with band energies (10 atoms, 100 k-points, with a search for the band edges over many further k-points): 7 s on 16 vCPUs (AMD EPYC)."]}}